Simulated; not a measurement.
{"property": "segregation of a dopant, solute or vacancy to a planar fault", "host": "Al", "host_structure": "fcc", "fault": "coherent twin boundary on (1 1 1)", "guest": "P on a site of Al", "series": ["Guests on sites of Al at the coherent twin boundary on (1 1 1) in fcc Al"], "definition": "A segregation energy is that of the cell with the guest at a site, less that with it at the reference, 9.2 Å from the fault's middle. A negative one means that the fault binds the guest.", "method": "r²SCAN in VASP 6.6.1, with plane waves and PAW, in a fixed periodic cell of 192 sites, in which the faults lie 18 Å apart and the guest 9.8 Å from its images. The learned potential PET-MAD, which knows no charge, relaxed 15 starts, with the guest or its neighbours pushed off each site. r²SCAN relaxed every atom, from each ideal site and from a form off it, with no shake to break a start's symmetry. It took the PAW files Al and P, and our own optimiser moved the atoms. Any Bader charges are critic2's, on VASP's grid, and any moments are within the PAW spheres. The plane waves had a cutoff of 350 eV, with Gaussian smearing of 0.2 eV, and energies are taken to zero width. It was relaxed on 4×4×1 k-points, and its energy is on 10×10×2. Each final structure was run with and without spin, on the coarser mesh, and the lower state kept. PBEsol and RPBE repeated the main sites as single points on r²SCAN's structures, at 350 and 350 eV. The structures were scaled by 1.007 for PBEsol and 1.018 for RPBE, which brings the pure host to that functional's own volume. There is no spin–orbit coupling, and no vibration or temperature. Neighbours are listed out to 3.44 Å, or to 1.22 times the nearest one's distance if that is more. The clean fault's and the perfect crystal's values are from smaller cells, with their own meshes and cutoffs.", "known_errors": "No segregation energy has been checked directly. The changes that they imply in an intrinsic fault's energy missed their check against four measured alloys of Cu and Ag, with 5 to 10% of solute: all fell, as measured, but the median error was 75% (8 mJ/m²), and the three of Cu fell too far. Wider or longer cells, or denser k-meshes, moved the energies of ten substitutional solutes in nonmagnetic elemental metals by 0.005 eV (5%) on average, and at most by 0.02. Larger cells weren't tried in compounds. A search with three times the starts and no symmetry changed one of 13 cases drawn at random, none of them an interstitial, by over 0.01 eV. That was Ni in TiN, by 0.06, which can leave its site in several directions. A metal's expansion is an estimate, corrected by the finer mesh's stress and a guessed stiffness, and can differ by 0.05 Å from its relaxed structure's. Any checks and tests that are quoted were made in another program, our DFT code, on like cells. On six nonmagnetic solutes in metals, the two programs' segregation energies differed on average by 0.005 eV (6%) in r²SCAN, and 0.006 (9%) in PBEsol and RPBE.", "doubts": ["Some of these results are doubtful; see the notes after them."], "segregation_energy_on_the_site_nearest_the_fault's_middle_eV": {"r2SCAN": -0.066, "PBEsol": -0.051, "RPBE": -0.052}, "agreement": "The methods agree on the sign. They span 0.015, or 27% of their mean size.", "sites": [{"height_ang": 0.0, "segregation_energy_eV": {"r2SCAN": -0.066, "PBEsol": -0.051, "RPBE": -0.052}, "r2SCAN": {"without_the_guest": {"stacking": "hexagonal", "neighbours_ang": "6 Al at 2.821, 6 Al at 2.838"}, "neighbours_ang": "2 Al at 2.705, 1 Al at 2.746, 1 Al at 2.751, 2 Al at 2.812, 2 Al at 2.861, 2 Al at 2.874, 2 Al at 2.926", "move_off_the_site_ang": 0.14, "bader_charge_e": -1.8, "segregation_on_the_coarser_mesh_eV": -0.064}}, {"height_ang": -2.32, "segregation_energy_eV": {"r2SCAN": -0.048, "PBEsol": -0.054, "RPBE": -0.065}, "r2SCAN": {"without_the_guest": {"stacking": "cubic", "neighbours_ang": "9 Al at 2.820, 3 Al at 2.838"}, "neighbours_ang": "1 Al at 2.640, 2 Al at 2.649, 4 Al at 2.817, 2 Al at 2.825, 1 Al at 2.999, 2 Al at 3.004", "move_off_the_site_ang": 0.23, "bader_charge_e": -1.9, "segregation_on_the_coarser_mesh_eV": -0.053}}, {"height_ang": -4.62, "segregation_energy_eV": {"r2SCAN": -0.026}, "r2SCAN": {"without_the_guest": {"stacking": "cubic", "neighbours_ang": "9 Al at 2.820, 3 Al at 2.824"}, "neighbours_ang": "3 Al at 2.744, 6 Al at 2.815, 3 Al at 2.872", "move_off_the_site_ang": 0.08, "bader_charge_e": -1.8, "segregation_on_the_coarser_mesh_eV": -0.042}}, {"height_ang": -6.93, "segregation_energy_eV": {"r2SCAN": -0.016}, "r2SCAN": {"without_the_guest": {"stacking": "cubic", "neighbours_ang": "12 Al at 2.822"}, "neighbours_ang": "3 Al at 2.802, 4 Al at 2.807, 2 Al at 2.813, 3 Al at 2.819", "move_off_the_site_ang": 0.01, "bader_charge_e": -1.7, "segregation_on_the_coarser_mesh_eV": -0.073}}, {"height_ang": -9.24, "role": "the reference", "stands_at_eV": 0.0, "r2SCAN": {"without_the_guest": {"stacking": "cubic", "neighbours_ang": "12 Al at 2.821"}, "neighbours_ang": "6 Al at 2.808, 6 Al at 2.813", "move_off_the_site_ang": 0.0, "bader_charge_e": -1.7}}], "change_in_the_fault's_energy_for_each_percent_of_those_sites_mJ_per_m2": {"about": "It's an estimate for dilute guests spread at random, with no segregation. One part sums the energies on the 5 atomic planes of Al nearest the fault, and is uncertain by about 1.9, from the reference alone. The other is from the clean fault's energies in our DFT code under biaxial strains of ±2%, as each per cent changes the lattice by −0.042%, taken as alike along all axes.", "r2SCAN": -5.0, "its_parts": {"from_the_sites": -5.0, "from_the_lattice": 0.0}}, "relaxation_volume_at_the_reference_from_the_cell's_pressure_r2SCAN_ang3": -2.0, "clean_fault_r2SCAN": {"energy_mJ_per_m2": 64.7, "expansion_along_the_normal_ang": 0.02, "volume_for_each_site_ang3": 15.91}, "perfect_crystal_r2SCAN": {"space_group": "Fm-3m (225)", "unstrained_cell_to_which_the_indices_refer": {"a_ang": 3.989, "b_ang": 3.989, "c_ang": 3.989, "alpha": 90.0, "beta": 90.0, "gamma": 90.0}, "bulk_modulus_at_fixed_shape_and_sites_GPa": 93}, "structures_r2SCAN": {"about": "The atoms are those nearest the guest, in Å from it, with z along the fault's normal.", "cell_ang": [[8.462, -4.885, 0.0], [0.0, 9.771, 0.0], [0.0, 0.0, 36.941]], "at_a_height_of_0.0_ang": ["P 0.000 0.000 0.000", "Al 1.296 2.374 0.006", "Al 2.704 -0.065 0.006", "Al 1.291 0.746 -2.306", "Al 1.286 0.742 2.315", "Al 1.278 -2.505 0.007", "Al -1.531 2.359 0.007", "Al -1.527 0.746 -2.301", "Al -0.117 -1.696 -2.301", "Al -1.531 0.745 2.316", "Al -0.120 -1.698 2.316", "Al -1.515 -2.503 0.007", "Al -2.925 -0.060 0.007", "Al 2.693 -1.691 -2.306", "Al -0.118 3.178 -2.306", "Al 2.690 -1.692 2.319", "Al -0.120 3.175 2.319", "Al -2.923 -1.688 -2.297", "Al -2.926 -1.689 2.312", "Al 4.113 2.375 0.007", "Al 4.117 0.751 -2.307", "Al 2.708 3.190 -2.307", "Al 4.114 0.750 2.320", "Al 2.706 3.188 2.320", "Al -0.119 4.808 0.007", "Al 4.104 -2.507 0.007", "Al -0.118 1.557 -4.612", "Al 1.290 -0.881 -4.612", "Al -0.120 1.556 4.626", "Al 1.287 -0.882 4.626"], "at_the_reference": ["P 0.000 0.000 0.000", "Al 1.406 0.812 -2.291", "Al -1.406 -0.812 2.291", "Al 1.406 -0.812 2.291", "Al 0.000 -1.624 -2.291", "Al 0.000 1.624 2.291", "Al -1.406 0.812 -2.291", "Al 1.407 2.437 0.000", "Al 2.813 0.000 0.000", "Al -1.407 -2.437 0.000", "Al 1.407 -2.437 0.000", "Al -2.813 0.000 0.000", "Al -1.407 2.437 0.000", "Al 2.809 1.622 2.293", "Al -2.809 -1.622 -2.293", "Al 0.000 -3.244 2.293", "Al 2.809 -1.622 -2.293", "Al -2.809 1.622 2.293", "Al 0.000 3.244 -2.293", "Al 1.408 0.813 4.603", "Al -1.408 -0.813 -4.603", "Al 0.000 -1.626 4.603", "Al 1.408 -0.813 -4.603", "Al -1.408 0.813 4.603", "Al 0.000 1.626 -4.603", "Al 0.000 -4.885 0.000", "Al 2.824 -3.257 2.297", "Al 1.409 -4.074 -2.297", "Al -4.231 2.443 0.000", "Al -1.409 4.074 2.297"]}, "notes_on_the_results": {"doubts": ["The lowest form found isn't the same at every site, so a lower one may have been missed at some."]}, "run_times": ["r²SCAN relaxation of the perfect crystal, in VASP (1 atoms): 258 s on 16 vCPUs (AMD EPYC).", "r²SCAN relaxation of a fault, with single points of it and of the perfect crystal, in VASP (16 atoms): 1,008 s on 32 vCPUs (AMD EPYC).", "a search of a guest's sites and forms on the learned potential PET-MAD (192 atoms): 64 s on 16 vCPUs (AMD EPYC).", "r²SCAN runs of the wide cell without a guest, in VASP, 2 runs (192 atoms): 2,484 to 6,340 s each on 32 vCPUs (AMD EPYC).", "r²SCAN relaxation and single point of a guest at one site, in VASP, 10 runs (192 atoms): 5,297 to 32,258 s each on 32 vCPUs (AMD EPYC, Intel Xeon).", "PBEsol search for the perfect crystal's volume, in VASP (1 atoms): 50 s on 16 vCPUs (AMD EPYC).", "PBEsol single points on r²SCAN's structures, in VASP, 3 runs (192 atoms): 3,602 to 9,145 s each on 32 vCPUs (AMD EPYC).", "RPBE search for the perfect crystal's volume, in VASP (1 atoms): 55 s on 16 vCPUs (AMD EPYC).", "RPBE single points on r²SCAN's structures, in VASP, 3 runs (192 atoms): 7,562 to 16,653 s each on 32 vCPUs (AMD EPYC)."]}